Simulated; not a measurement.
{"formula": "FeGa3", "space_group": "P4_2/mnm", "property": "self-trapping of a carrier as a small polaron", "of": {"carrier": "electron"}, "method": {"name": "r²SCAN supercell at one k-point, searched from several distortions in PBEsol, with the carrier's self-interaction avoided by taking its energy from an orbital of the distorted, neutral cell and its forces from a run with a twentieth of it", "program": "VASP 6.6.1, with our DFT code for the permittivities", "known_error": "In 34 cases in oxides and halides, of which only three were free holes, it agreed with measurement on whether a carrier traps itself."}, "notes": ["A starting distortion around a single atom was calculated for Fe, and for no other element. The ions of Fe are kept low-spin, and the method hasn't been tested on them.", "The remaining notes are on the crystal's structure and ground state.", "In an intermetallic compound, boride, carbide or silicide of a transition metal, the gap in r²SCAN can be too wide as well as too narrow."], "values": {"trapping_energy_eV": 0.0}, "structure": {"cell": {"a": 6.185, "c": 6.495}, "sites": [["Fe", "4f", 0.157, 0.157, 0], ["Ga", "4c", 0, 0.5, 0], ["Ga", "8j", 0.3447, 0.3447, 0.2637]], "relaxed_in": "r²SCAN", "starting_structure": "a measured one from the Crystallography Open Database"}, "ground_state": {"method": "r²SCAN", "program": "our DFT code", "energy_above_hull_meV_per_atom": 0, "magnetic_order": "none"}, "notes_on_the_results": {"notes": ["The supercell has 64 atoms, and its images lie 10.9 Å apart. In that cell, at one mean-value k-point, away from Γ, VASP relaxed two starting distortions with PBEsol, in which none bound the electron, and then the likeliest of them with r²SCAN. In r²SCAN, at that k-point, the undistorted cell's lowest empty orbital is 89% on Fe and 11% on Ga, counting only what lies within spheres about the atoms, which would miss much of it if it is s-like.", "No self-trapped electron was found. From the likeliest starting structure it spread too far to count as localised in both functionals, even when the forces that it exerts on the atoms were artificially increased. So the trapping energy is given as 0. A large polaron, wider than the cell, isn't ruled out."]}, "run_times": {"this_property": ["Our DFT code, r²SCAN single point (16 atoms, 36 k-points): 9 s on 4 vCPUs (AMD EPYC).", "Our DFT code, r²SCAN DFPT Γ-point phonons, permittivity and Born charges with their ground state (16 atoms, 5×5×5 k-mesh, 5×5×5 k-mesh for the density and further k-points of its own for the field's response): 75 s on 16 vCPUs (AMD EPYC)."]}}